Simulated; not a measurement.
{"formula": "MgIrF6", "space_group": "R-3", "property": "surface energy and band edges", "of": {"face": "(0 1 -1 2)", "termination": "half a plane of F, with 2 F at 1.32 Å and MgIr at 1.81 Å beneath it as cut"}, "method": {"name": "r²SCAN on a slab, with HSE06 for the band edges that are marked so", "program": "dft", "known_error": "Magnets with a gap are untested, and on ten faces of other crystals ionisation energies were on average 0.8 eV too low in r²SCAN and 0.4 eV off in HSE06, and up to 1.7 and 1.1 too low."}, "notes": ["The slab was started in the crystal's magnetic order, and no other was tried at the face.", "The band edges are the crystal's own, and leave out the face's states in the gap.", "The moments are sizes, for each element's outermost atoms, however deep those lie. Each is within a sphere whose radius is about 0.4 of its atom's shortest bond, so a change in that bond at the face changes the value by that alone.", "The cut leaves half of one plane on each side, and a face that ends in a whole plane can have very different values.", "The cut breaks 7.4 Mg–F (1.98 Å) bonds per nm², for the two new faces together.", "The slab's atoms weren't shaken in DFT, so any distortion that orders the orbitals at the face may have been missed. In our tests with a U on six faces whose ions have a choice of orbitals, shaking lowered two surface energies, by 12 and 23%.", "The slab is bare and stoichiometric. A learned potential (PET-OMat) chose its cut and starting positions, from which r²SCAN relaxed it, with its middle held. A reconstruction may have been missed.", "The remaining notes are on the crystal's structure and ground state.", "With spin–orbit coupling a gap in r²SCAN is usually too narrow, so it needn't be nearer the real one than the gap without.", "The magnetic orders were compared without spin–orbit coupling, which is strong on Ir, and can change which is lowest.", "r²SCAN can choose the wrong magnetic order, or give one to a crystal that really has none."], "caution": "Some of these results are doubtful; see the notes after them.", "values": {"surface_energy_J_per_m2": 0.39, "ionisation_energy_eV": 7.56, "electron_affinity_eV": 7.08, "ionisation_energy_hse06_eV": 9.38, "electron_affinity_hse06_eV": 7.27, "gap_at_face_eV": 0.35, "filled_surface_states_above_valence_top_eV": 0.12, "tensile_surface_stress_averaged_over_directions_N_per_m": 0.2, "outer_atoms_move_out_from_slab_middle_A": {"F": 0.07}, "moment_within_spheres_of_topmost_atoms_μB": {"Ir": 0.49}, "their_moment_within_spheres_in_the_crystal_μB": {"Ir": 0.52}}, "structure": {"cell": {"a": 5.025, "c": 13.673}, "sites": [["Mg", "3a", 0, 0, 0], ["Ir", "3b", 0, 0, 0.5], ["F", "18f", 0.0059, 0.3696, 0.2498]], "relaxed_in": "r²SCAN", "starting_structure": "a calculated one, made by putting other elements into a structure from the Materials Project or the Crystallography Open Database and relaxing it with the learned potential PET-OMat", "slab": {"atoms": 40, "thickness_A": 18.4, "surface_cell": {"a": 5.03, "b": 5.4, "gamma": 90.0}}}, "ground_state": {"method": "r²SCAN", "program": "dft", "energy_above_hull_meV_per_atom": 0, "magnetic_order": "ferromagnetic", "kind_of_order_is_decided_in_this_method": false}, "notes_on_the_results": {"notes": ["Those differ slightly, which adds to the error of any difference between the runs, and can by itself fail a check.", "HSE06 changes the step in potential across the face by 0.7 eV, far more than usual, so its band edges are less sure.", "The values leave out spin–orbit coupling, which takes the crystal's gap from 0.48 to 0.37 eV, and can move both band edges.", "The remaining notes are on the crystal's structure and ground state.", "The magnetic order is undecided, since the lowest states are too close to rank with confidence.", "The gap depends on the order: in r²SCAN and on the same k-points, another state, with opposed spins and no net moment, has a gap that is 0.06 eV wider.", "Without a U, the gap in r²SCAN of a compound with moments on an open d shell can be several times too narrow.", "Spin–orbit coupling takes the ground state's largest spin moment from 0.52 to 0.31 μB."]}, "run_times": {"this_property": ["The learned potential PET-OMat, first guess at the structure, which DFT may not use (8 atoms): 12 s on 4 vCPUs (AMD EPYC).", "The learned potential PET-OMat, screening and relaxations of candidate slabs, 3 runs (at most 96 atoms): from 96 s (1 face) to 11 min (14 faces) on 16 vCPUs (AMD EPYC), summing to 14 min.", "r²SCAN relaxation in a fixed cell, 12 runs (spin-polarised, cell with vacuum): from 37 s (24 atoms, 64 k-points, 4 steps) to 5.2 min (80 atoms, 40 k-points, 4 steps) on 16 vCPUs, summing to 25 min.", "r²SCAN single point, 20 runs (spin-polarised): from 20 s (16 atoms, 216 k-points) to 6.9 min (80 atoms, 77 k-points, cell with vacuum) on 16 vCPUs (AMD EPYC), summing to 39 min.", "r²SCAN single point, 3 runs (spin-polarised): from 22 s (8 atoms, 288 k-points) to 31 s (24 atoms, 16 k-points, cell with vacuum) on 4 vCPUs (AMD EPYC), summing to 79 s.", "r²SCAN single point with band energies, 3 runs (spin-polarised, cell with vacuum): from 3.5 min (40 atoms, 110 k-points, bands at 38 k-points) to 7.7 min (80 atoms, 77 k-points, bands at 29 k-points) on 16 vCPUs (AMD EPYC), summing to 15 min.", "r²SCAN single point with band energies, 2 runs (8 atoms, bands at 1 k-point, spin-polarised): 6 s (4×4×4 k-mesh) and 10 s (6×6×6 k-mesh) on 4 vCPUs (AMD EPYC).", "HSE06 single point with band energies (8 atoms, 4×4×4 k-mesh, bands at 2 k-points, spin-polarised): 20 s on 16 vCPUs (AMD EPYC).", "HSE06 single point, 4 runs (spin-polarised, cell with vacuum): from 3.0 min (24 atoms, 16 k-points) to 9.7 min (48 atoms, 12 k-points) on 16 vCPUs (AMD EPYC), summing to 20 min.", "r²SCAN single point (40 atoms, 36 k-points, spin-polarised, cell with vacuum): 10 min on 16 vCPUs (AMD EPYC).", "r²SCAN relaxation in a fixed cell (24 atoms, 25 k-points, spin-polarised, cell with vacuum, 6 steps): 4.8 min on 16 vCPUs (AMD EPYC).", "Together these used 35 vCPU-hours.", "These runs were for 5 cuts of its faces together."]}}